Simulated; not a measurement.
{"formula": "BaCuF5", "space_group": "C2/m", "property": "relaxed structure and formation energy", "method": {"name": "r²SCAN", "program": "dft", "known_error": "On oxides and halides in our tests, it missed measured formation enthalpies by 0.07 eV per atom and volumes by 1% on average. Its competing phases and elements may have used any of our builds. Put on one zero, their energies agreed within 0.13 meV per atom in nine of ten, but about one magnetic run in fifty ended in another state."}, "notes": ["DFT took every step of the relaxation. No distortion of lower symmetry was looked for, except any that an order of spins or orbitals brings, so the crystal may be unstable against one.", "The hull is built from a list of measured and predicted phases of these elements, in the same method. Most of those were relaxed by a learned potential and then loosely by DFT, which in a few left the potential's cell as it was.", "In our tests the cohesive energies of 22 transition metals missed by 0.4 eV per atom on average, and a compound carries its elements' errors in proportion.", "A label such as F1 counts that element's sites, in the structure's order.", "The formation energy is relative to bcc Ba, fcc Cu and F₂ molecules.", "Its gap is called direct or indirect in the zone of the magnetic cell, which is twice as large as the crystal's primitive cell and folds its bands.", "r²SCAN can choose the wrong magnetic order, or give one to a crystal that really has none."], "caution": "Some of these results are doubtful; see the notes after them.", "values": {"formation_energy_eV_per_atom": -2.787, "energy_above_hull_meV_per_atom": 25, "cohesive_energy_eV_per_atom": 4.26, "band_gap_eV": 1.08, "gap_is_direct": false, "least_direct_gap_eV": 1.15, "density_g_per_cm3": 5.17, "volume_Å3_per_atom": 13.57, "magnetic_order": "antiferromagnetic", "kind_of_order_is_decided_in_this_method": true, "net_moment_μB_per_formula_unit": 0.0, "dimensions_of_bonding": 3, "is_polar": false, "nearest_neighbours_Å": {"Cu–F": 1.86, "Ba–F": 2.71}, "neighbours": {"Ba": "12 F at 2.71 to 2.94 Å [BaF₁₂ cuboctahedron]", "Cu": "6 F (2 at 1.86, 2 at 1.88 and 2 at 1.97 Å) [CuF₆ octahedron, angles 83 to 97°]", "F1": "2 Cu at 1.97 Å (180° apart) and 2 Ba at 2.94 Å", "F2": "1 Cu at 1.88 Å and 3 Ba (1 at 2.77 and 2 at 2.88 Å)", "F3": "1 Cu at 1.86 Å and 2 Ba at 2.71 Å"}, "shortest_distances_of_other_pairs_Å": {"Ba–Cu": 3.54, "Ba–Ba": 3.94, "Cu–Cu": 3.94}, "lowest_mixture_of_other_formulas": [{"formula": "Ba3Cu2F12", "space_group": "Pnnm", "share_of_atoms": 0.809, "formation_energy_eV_per_atom": -3.083, "structure_is_by_analogy": true}, {"formula": "CuF3", "space_group": "R-3c", "share_of_atoms": 0.191, "formation_energy_eV_per_atom": -1.662, "structure_is_from": "our own calculations"}], "energy_above_that_mixture_meV_per_atom": 25}, "structure": {"cell": {"a": 8.918, "b": 3.942, "c": 5.884, "beta": 113.29}, "sites": [["Ba", "2a", 0, 0, 0], ["Cu", "2d", 0, 0.5, 0.5], ["F", "2c", 0, 0, 0.5], ["F", "4i", 0.3372, 0, 0.1781], ["F", "4i", 0.3609, 0, 0.6664]], "relaxed_in": "r²SCAN", "before_relaxation": {"source": "a guess, made by putting other elements into another crystal's structure, and relaxing or resizing it with learned potentials", "space_group": "C2/c", "cell": {"a": 9.479, "b": 6.271, "c": 8.629, "beta": 117.18}, "sites": [["Ba", "4e", 0, 0.4633, 0.25], ["Cu", "4a", 0, 0, 0], ["F", "4e", 0, 0.0469, 0.25], ["F", "8f", 0.0788, 0.2833, 0.0161], ["F", "8f", 0.1947, 0.1028, 0.6075]]}}, "notes_on_the_results": {"notes": ["The crystal's relaxation began in space group C2/c with 14 atoms in the primitive cell, and ended within 0.03 Å of the higher symmetry of space group C2/m.", "Through its 12 F, Ba shares faces with 2 Ba and 4 Cu, edges with 4 Ba, and corners with 2 Ba and 2 Cu. Through its 6 F, Cu shares faces with 4 Ba, and corners with 2 Ba and 2 Cu (Cu–F–Cu 180°).", "Started from a learned potential's guess instead, DFT relaxes the crystal into another form, which isn't clearly lower.", "Another structure of this formula, one built by analogy with a form of CuMgF₅, in space group P-1, lies 1 meV per atom below the crystal, which counts as a tie, and its volume is about 4% larger.", "Without a U, the gap in r²SCAN of a compound with moments on an open d shell can be several times too narrow."]}, "run_times": {"relaxation_and_ground_state": ["The learned potential PET-MAD, first guess at the structure, which DFT may not use (14 atoms): 19 s on 4 vCPUs (AMD EPYC).", "r²SCAN single point, 4 runs (14 atoms): from 14 s (120 k-points, light settings) to 22 s (63 k-points, spin-polarised) on 4 vCPUs (AMD EPYC), summing to 68 s.", "r²SCAN single point, 37 runs (spin-polarised): from 9 s (14 atoms, 120 k-points, light settings) to 65 s (28 atoms, 240 k-points) on 16 vCPUs (AMD EPYC), summing to 12 min.", "r²SCAN relaxation, 15 runs: from 7 s (14 atoms, 75 k-points, spin-polarised, 2 steps) to 3.0 min (28 atoms, 240 k-points, spin-polarised, 10 steps) on 16 vCPUs (AMD EPYC), summing to 10 min.", "r²SCAN single point with band energies, 3 runs (14 atoms, 240 k-points, spin-polarised): from 20 s (bands at 97 k-points) to 29 s (bands at 200 k-points) on 16 vCPUs (AMD EPYC), summing to 72 s.", "Together these used 6.1 vCPU-hours."]}}